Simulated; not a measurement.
{"formula": "Ba2IrCuN", "space_group": "P4/mmm", "property": "Bader charges", "method": {"name": "r²SCAN+rVV10, with Bader's analysis of the density", "program": "our DFT code", "known_error": "In our tests on over 100 crystals, our DFT code's and VASP's mean charges of an element differed by 0.01 e in the median, and by about 0.3 e at most, in perchlorates, where our DFT code's match a calculation with all the electrons."}, "notes": ["A Bader charge is not an oxidation state: in a salt it's usually smaller, and in an alloy it also counts how the atoms share the space.", "Our own script averages the atoms' charges, and gives any maximum of the density on a bond between two like atoms of a non-metal or metalloid to those atoms.", "Electrons between the atoms, as in an electride, count as an atom's unless the density has a maximum there.", "The values leave out spin–orbit coupling."], "values": {"mean_charges_e": {"Ba": 1.22, "Ir": -0.34, "Cu": -0.82, "N": -1.29}, "mean_basin_volumes_Å3": {"Ba": 26.4, "Ir": 27.7, "Cu": 29.3, "N": 11.9}}, "structure": {"cell": {"a": 5.692, "c": 3.754}, "sites": [["Ba", "2e", 0, 0.5, 0.5], ["Ir", "1a", 0, 0, 0], ["Cu", "1c", 0.5, 0.5, 0], ["N", "1b", 0, 0, 0.5]], "relaxed_in": "r²SCAN+rVV10", "starting_structure": "a calculated one from the Open Quantum Materials Database"}, "ground_state": {"method": "r²SCAN+rVV10", "program": "our DFT code", "energy_above_hull_meV_per_atom": 36, "magnetic_order": "none"}, "run_times": {"this_property": ["Our DFT code, r²SCAN+rVV10 single point with Bader charges (5 atoms, 648 k-points): 16 s on 4 vCPUs (AMD EPYC)."]}}